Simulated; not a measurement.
{"formula": "Na5LiFe2(CO3)2(PO4)2", "space_group": "Pm", "property": "electric field gradients and quadrupole couplings", "method": {"name": "r²SCAN+U (U = 2.5 eV on Fe)", "program": "dft", "known_error": "In our tests on 74 crystals, none a known magnet or with a U, 83 quadrupole couplings lay typically 10% from the measured ones, but small ones can be far off, and in four salts with nearly degenerate d orbitals Fe's Mössbauer splittings were mostly 1.6 to 3 times too large."}, "notes": ["The gradients are for atoms at rest. Vzz is the tensor's principal value of largest size. A coupling is the size of eQVzz/h, for the isotope's tabulated quadrupole moment Q (Stone, IAEA, INDC(NDS)-0833, 2021). A site's number counts its element's sites in the structure's order.", "The gradients are those of the magnetic state, whose order, uneven filling of the orbitals or slight distortion can give a site a gradient or an asymmetry that the structure's symmetry forbids. Where it makes a site's atoms differ, the largest is given. An NQR line leaves out the hyperfine field of that order, which would split it.", "The remaining notes are on the crystal's structure and ground state.", "In our tests on oxides, the gap in r²SCAN with a U missed measured ones by 0.5 eV on average, and was about as often too wide as too narrow.", "r²SCAN+U can choose the wrong magnetic order, or give one to a crystal that really has none."], "caution": "Some of these results are doubtful; see the notes after them.", "values": {"sites": {"Na1": {"Vzz_1e21_V_per_m2": 1.88, "asymmetry": 0.69, "Vzz_axis": "along b", "isotope": "23Na", "quadrupole_coupling_size_MHz": 4.73, "highest_NQR_line_MHz": 2.55}, "Na2": {"Vzz_1e21_V_per_m2": 0.85, "asymmetry": 0.84, "Vzz_axis": "at 75° to its shortest bond (to O)", "isotope": "23Na", "quadrupole_coupling_size_MHz": 2.14, "highest_NQR_line_MHz": 1.19}, "Na3": {"Vzz_1e21_V_per_m2": 0.83, "asymmetry": 0.89, "Vzz_axis": "at 86° to its shortest bond (to O)", "isotope": "23Na", "quadrupole_coupling_size_MHz": 2.08, "highest_NQR_line_MHz": 1.17}, "Li": {"Vzz_1e21_V_per_m2": 0.17, "asymmetry": 0.87, "isotope": "7Li", "quadrupole_coupling_size_MHz": 0.164, "highest_NQR_line_MHz": 0.092}, "Fe1": {"Vzz_1e21_V_per_m2": 17.3, "asymmetry": 0.05}, "Fe2": {"Vzz_1e21_V_per_m2": 16.5, "asymmetry": 0.22}, "C1": {"Vzz_1e21_V_per_m2": 3.09, "asymmetry": 0.04}, "C2": {"Vzz_1e21_V_per_m2": 3.01, "asymmetry": 0.15}, "P1": {"Vzz_1e21_V_per_m2": 0.97, "asymmetry": 0.44}, "P2": {"Vzz_1e21_V_per_m2": 0.5, "asymmetry": 0.2}, "O1": {"Vzz_1e21_V_per_m2": 11.4, "asymmetry": 0.66, "isotope": "17O", "quadrupole_coupling_size_MHz": 7.08, "highest_NQR_line_MHz": 1.98}, "O2": {"Vzz_1e21_V_per_m2": 8.45, "asymmetry": 0.32, "isotope": "17O", "quadrupole_coupling_size_MHz": 5.23, "highest_NQR_line_MHz": 1.54}, "O3": {"Vzz_1e21_V_per_m2": 11.9, "asymmetry": 0.94, "isotope": "17O", "quadrupole_coupling_size_MHz": 7.34, "highest_NQR_line_MHz": 1.96}, "O4": {"Vzz_1e21_V_per_m2": 11.5, "asymmetry": 0.72, "isotope": "17O", "quadrupole_coupling_size_MHz": 7.09, "highest_NQR_line_MHz": 1.97}, "O5": {"Vzz_1e21_V_per_m2": 8.68, "asymmetry": 0.26, "isotope": "17O", "quadrupole_coupling_size_MHz": 5.38, "highest_NQR_line_MHz": 1.59}, "O6": {"Vzz_1e21_V_per_m2": 12.0, "asymmetry": 0.96, "isotope": "17O", "quadrupole_coupling_size_MHz": 7.42, "highest_NQR_line_MHz": 1.97}, "O7": {"Vzz_1e21_V_per_m2": 8.66, "asymmetry": 0.32, "isotope": "17O", "quadrupole_coupling_size_MHz": 5.36, "highest_NQR_line_MHz": 1.58}, "O8": {"Vzz_1e21_V_per_m2": 12.3, "asymmetry": 0.55, "isotope": "17O", "quadrupole_coupling_size_MHz": 7.63, "highest_NQR_line_MHz": 2.17}, "O9": {"Vzz_1e21_V_per_m2": 9.22, "asymmetry": 0.22, "isotope": "17O", "quadrupole_coupling_size_MHz": 5.71, "highest_NQR_line_MHz": 1.7}, "O10": {"Vzz_1e21_V_per_m2": 11.7, "asymmetry": 0.91, "isotope": "17O", "quadrupole_coupling_size_MHz": 7.26, "highest_NQR_line_MHz": 1.95}, "O11": {"Vzz_1e21_V_per_m2": 8.17, "asymmetry": 0.31, "isotope": "17O", "quadrupole_coupling_size_MHz": 5.06, "highest_NQR_line_MHz": 1.49}, "O12": {"Vzz_1e21_V_per_m2": 8.66, "asymmetry": 0.17, "isotope": "17O", "quadrupole_coupling_size_MHz": 5.36, "highest_NQR_line_MHz": 1.6}}}, "structure": {"cell": {"a": 5.025, "b": 6.747, "c": 8.83, "beta": 91.16}, "sites": [["Na", "1a", 0, 0, 0], ["Na", "2c", 0.0197, 0.2522, 0.6585], ["Na", "2c", 0.5145, 0.2499, 0.1745], ["Li", "1b", 0.5324, 0.5, 0.8064], ["Fe", "1a", 0.5381, 0, 0.5606], ["Fe", "1b", 0.9928, 0.5, 0.2776], ["C", "1a", 0.4983, 0, 0.8546], ["C", "1b", 0.0432, 0.5, 0.9649], ["P", "1a", 0.059, 0, 0.3288], ["P", "1b", 0.4758, 0.5, 0.5092], ["O", "1a", 0.2878, 0, 0.7689], ["O", "1a", 0.3678, 0, 0.3516], ["O", "1a", 0.4812, 0, -0.001], ["O", "1a", 0.7264, 0, 0.7905], ["O", "1a", 0.9355, 0, 0.4859], ["O", "1b", 0.1429, 0.5, 0.8324], ["O", "1b", 0.1692, 0.5, 0.4858], ["O", "1b", 0.2039, 0.5, 0.082], ["O", "1b", 0.6026, 0.5, 0.3518], ["O", "1b", 0.7901, 0.5, 0.9841], ["O", "2c", 0.5575, 0.319, 0.6062], ["O", "2c", 0.9778, 0.1833, 0.2342]], "relaxed_in": "r²SCAN+U (U = 2.5 eV on Fe)", "starting_structure": "a calculated one from the Materials Project"}, "ground_state": {"method": "r²SCAN+U", "program": "dft", "energy_above_hull_meV_per_atom": 11, "magnetic_order": "antiferromagnetic"}, "notes_on_the_results": {"notes": ["Where the asymmetry is near 1, Vzz's sign and axis say little.", "The remaining notes are on the crystal's structure and ground state.", "The electrons with a U may settle in several states, and this is the lowest that a search found in this cell."]}, "run_times": {"this_property": ["r²SCAN+U single point with electric field gradients (52 atoms, 72 k-points, spin-polarised): 2.9 min on 16 vCPUs (Intel Xeon)."]}}